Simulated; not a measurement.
{"formula": "BaYOsO6", "space_group": "P312", "property": "magnetic ground state among collinear orders", "method": {"name": "r²SCAN", "program": "dft", "known_error": "On insulators without a U in our tests, it told rightly whether a magnet has a net moment or is an antiferromagnet in 124 of 135, missed measured ordered moments by 0.4 μB on average, and gave an order to 9 of 22 that really have none. Its competing phases and elements may have used any of our builds. Put on one zero, their energies agreed within 0.13 meV per atom in nine of ten, but about one magnetic run in fifty ended in another state."}, "notes": ["The moments are spins alone, and a site's is that within a sphere whose radius is about 0.4 of its atom's shortest bond. That holds only a third to three quarters of a 4d or 5d ion's spin.", "The values with spin–orbit coupling rest on a further run, with no atom moved and the spins started along c. All the others leave it out.", "The ground state's two gaps alone don't show whether spin–orbit coupling has inverted the bands.", "The magnetic orders were compared without spin–orbit coupling, which is strong on Os, and can change which is lowest."], "caution": "Some of these results are doubtful; see the notes after them.", "structure": {"cell": {"a": 5.57, "c": 5.55}, "sites": [["Ba", "1a", 0, 0, 0], ["Y", "1d", "1/3", "2/3", 0.5], ["Os", "1f", "2/3", "1/3", 0.5], ["O", "6l", 0.4002, 0.0464, 0.6954]], "relaxed_in": "r²SCAN", "starting_structure": "a calculated one from the Alexandria database"}, "values": {"magnetic_order": "ferromagnetic", "kind_of_order_is_decided_in_this_method": true, "net_moment_μB_per_formula_unit": 1.0, "magnetisation_T": 0.078, "site_moments_μB": {"Os": 0.42, "O": [0.07, -0.01]}, "with_spin_orbit": {"sizes_of_spin_moments_μB": {"Os": 0.38}, "net_spin_moment_μB_per_formula_unit": 0.92}, "without_it_on_the_same_k_points": {"sizes_of_spin_moments_μB": {"Os": 0.42}, "net_spin_moment_μB_per_formula_unit": 1.0}, "list_of_orders_from_another_structure_or_filling": [{"order": "parallel spins", "energy_meV_per_magnetic_atom": 0}, {"order": "spins opposed in half of the Os–Os pairs at 5.55 Å and none at 5.58 Å", "energy_meV_per_magnetic_atom": 2.1}, {"order": "spins opposed in half of the Os–Os pairs at 5.55 Å and half at 5.58 Å", "energy_meV_per_magnetic_atom": 7.7}, {"order": "spins opposed in all of the Os–Os pairs at 5.55 Å and half at 5.58 Å", "energy_meV_per_magnetic_atom": 9.6}]}, "ground_state": {"method": "r²SCAN", "program": "dft", "energy_above_hull_meV_per_atom": 89}, "notes_on_the_results": {"notes": ["By their coarse meshes of k-points, the list's energies can be several meV off.", "The runs in the list of orders had another structure, spin state or filling of the orbitals than the ground state, so their energies don't measure the coupling of its spins.", "This is the lowest state found from 13 collinear starts. The list's distances and energies, per Os, are from rougher runs with fewer k-points, on one structure close to the final one. With the two compared states relaxed and with the full k-points, the best other state lies 2.1 meV per Os higher. The list leaves out further states, from +13.9 up.", "Parallel spins gain 32 meV per Os on leaving the crystal's symmetry, under which the electrons share a degenerate level's orbitals equally. That comes from filling some of those orbitals rather than others, together with the distortion, and mostly from the filling if the atoms hardly move.", "A distortion to a lower symmetry strains the crystal by up to 0.6% and shifts atoms by up to 0.05 Å, which is averaged out in the structure that is given. Before that averaging, Os has 6 O (2 at 1.85, 2 at 1.89 and 2 at 1.92 Å).", "Without a U, the gap in r²SCAN of a compound with moments on an open d shell can be several times too narrow."]}}